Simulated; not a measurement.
{"formula": "Sr2Cu6GaAl", "space_group": "R-3m", "property": "plasma frequency and Fermi velocity", "method": {"name": "r²SCAN", "program": "The DFT code and BoltzTraP2 26.3.1", "known_error": "In our tests on 28 metals, its plasma frequencies missed the measured ones by 13% in the median and were mostly too high, most of all in the magnets Fe and FeSn, at 1.7 and 2.6 times the measured."}, "notes": ["BoltzTraP2 interpolated the bands from 848 irreducible k-points. The sums over the Fermi surface are at 300 K, without spin–orbit coupling. The plasma frequency is Drude's, unscreened. All electrons are taken to have one mean free path λ, which isn't calculated. Correlations that make electrons heavier are left out."], "structure": {"cell": {"a": 6.315, "c": 16.577}, "sites": [["Sr", "6c", 0, 0, 0.2084], ["Cu", "18h", 0.1293, 0.8707, 0.6219], ["Ga", "3a", 0, 0, 0], ["Al", "3b", 0, 0, 0.5]], "relaxed_in": "r²SCAN", "starting_structure": "a calculated one from the Alexandria database"}, "values": {"plasma_frequency_eV": 3.41, "rms_fermi_velocity_1e5_m_per_s": 4.42, "resistivity_times_mean_free_path_1e-16_ohm_m2": 19.5, "lowest_plasma_frequency_eV": 3.13, "highest_plasma_frequency_eV": 3.54, "resistivity_times_mean_free_path_along_best_axis_1e-16_ohm_m2": 18.6, "resistivity_times_mean_free_path_along_worst_axis_1e-16_ohm_m2": 21.5}, "ground_state": {"method": "r²SCAN", "program": "dft", "energy_above_hull_meV_per_atom": 92, "magnetic_order": "none"}, "notes_on_the_results": {"notes": ["The plasma frequency is 3.54 eV in the ab plane and 3.13 along c, with a root mean square of 3.41. On their own k-mesh, these sums have 0.43 states per eV and atom at the Fermi level.", "The resistivity times λ is 18.6 × 10⁻¹⁶ Ω m² in the ab plane and 21.5 along c, with a harmonic mean of 19.5.", "The remaining notes are on the crystal's structure and ground state.", "The crystal's relaxation began in space group C2/m with 10 atoms in the primitive cell, and ended within 0.03 Å of the higher symmetry of space group R-3m."]}, "run_times": {"this_property": ["r²SCAN single point with band energies, 5 runs (10 atoms, 288 k-points): from 15 s (bands at 114 k-points) to 39 s (bands at 848 k-points) on 16 vCPUs (Intel Xeon), summing to 2.5 min.", "BoltzTraP2, band interpolation and Boltzmann transport, 3 runs (10 atoms, 5 bands): from 3 s (114 irreducible k-points) to 8 s (848 irreducible k-points) on 4 vCPUs (AMD EPYC), summing to 14 s.", "Together these used 41 vCPU-minutes."]}}